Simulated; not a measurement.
{"formula": "Li2PdO2", "space_group": "Immm", "property": "Bader charges", "method": {"name": "r²SCAN, with Bader's analysis of the density", "program": "our DFT code", "known_error": "In our tests on over 100 crystals, our DFT code's and VASP's mean charges of an element differed by 0.01 e in the median, and by about 0.3 e at most, in perchlorates, where our DFT code's match a calculation with all the electrons."}, "notes": ["A Bader charge is not an oxidation state: in a salt it's usually smaller, and in an alloy it also counts how the atoms share the space.", "Our own script averages the atoms' charges, and gives any maximum of the density on a bond between two like atoms of a non-metal or metalloid to those atoms.", "The remaining notes are on the crystal's structure and ground state.", "In our tests on compounds of Rh, Ir, Pd, Pt or Au with oxygen or a halogen, the gap in r²SCAN was typically 30 to 50% narrower than HSE06's, which may itself be too wide."], "values": {"mean_charges_e": {"Li": 0.89, "Pd": 0.72, "O": -1.25}, "mean_basin_volumes_Å3": {"Li": 3.0, "Pd": 18.9, "O": 13.3}}, "structure": {"cell": {"a": 2.991, "b": 3.743, "c": 9.203}, "sites": [["Li", "4i", 0, 0, 0.2992], ["Pd", "2a", 0, 0, 0], ["O", "4j", 0.5, 0, 0.1509]], "relaxed_in": "r²SCAN", "starting_structure": "a measured one from the Crystallography Open Database"}, "ground_state": {"method": "r²SCAN", "program": "our DFT code", "energy_above_hull_meV_per_atom": 0, "magnetic_order": "none"}, "run_times": {"this_property": ["Our DFT code, r²SCAN single point with Bader charges (5 atoms, 800 k-points): 7 s on 4 vCPUs (AMD EPYC)."]}}